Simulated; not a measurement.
{"material": "amorphous SiO₂/largely crystalline HfO₂ with an oxide layer of 50% Dy and 50% In, at 3.6×10¹⁴ cations/cm²", "family": "thinner and thicker dipole layers between amorphous silica and largely crystalline hafnia", "design": {"dopant": "Dy", "codopant": "In", "share": 50, "cations": 4}, "added_cations_1e14_per_cm2": {"Dy": 1.81, "In": 1.81}, "method": "Learned potentials made this structure. NEP89 quenched the two films, and PET-MAD relaxed them, and then, with every mass set to 25 u, melted the middle of the stack at 5000 K, held it at 3200 K for 4.5 ps, cooled it to 1400 K in 9 ps and then to 100 K, and relaxed it. r²SCAN in our DFT code at 500 eV (PAW, Γ point, dipole correction) then relaxed it for up to 12 steps, towards 0.12 eV/Å. Atoms tagged 0 stayed where the potentials put them, and those tagged 2 moved as one body. The undoped stacks' and crystalline oxides' values were calculated beforehand in our DFT code, with the same PAW files. A threshold shift is the vacuum step of a blank, which is the same stack with a layer of HfO₂, less this stack's. The learned potential is poor for open 4f shells, so it melted Y in place of Dy, and only the DFT relaxation tells the two apart. There Dy is trivalent, with its 4f electrons held in the core, so their levels are left out of the gap. The blank's layer has as many cations as this one. What HSE06 adds to the blank is taken from a blank with eight. No cell was tested for whether bonds still join the silica to the hafnia.", "check_against_measurements": "At this dose the method failed its check. With La, Al and Y, mean shifts from the blank were 0.165 V off, where predicting no shift gives 0.166, though the three came out in the measured order. From the stack with no layer, which wasn't the check's zero, they were 0.05 V off. The measured values were interpolated or scaled from other doses, and the other elements and quantities are unchecked at this one. Measured with Dy alone, in other stacks: about −0.25 V from a 1 nm cap, of which an unknown share reached the interface (Van Elshocht et al., Journal of Vacuum Science and Technology B 27, 209, 2009). No measured shift was compared for In.", "limits": "There is no silicon channel, gate metal or fixed charge, and the layer was put at the interface by hand. The potentials have no explicit long-range electrostatics. PET-MAD's energies favour large dipoles more than r²SCAN's do, so it probably exaggerates differences between layers. The slab's free faces can set its gap. The melt's height is fixed by an assumed volume for each oxide, which the added thickness mostly repeats.", "note": "This is one small glass. Its step scatters from glass to glass by 0.6 to 1.2 V, depending on the layer, so only the mean of many is a prediction. A state's shares are as our DFT code divides it among the atoms, and another division would give other shares.", "caution": "Some of these results are doubtful; see the notes after them.", "zero_of_the_shifts": "The blank only adds HfO₂ to HfO₂, which should shift nothing, yet its vacuum step lies 0.21 ± 0.05 V from that of the stack with no layer, for an unknown cause. So the zero of these shifts is unsure by about that much, and those from the blank were mostly more negative than the measured ones. This layer's mean shift is negative from the blank and positive from the stack with no layer, so the calculation doesn't show which way it moves a threshold.", "threshold_shift_of_all_cells_V": {"mean": -0.118, "standard_error": 0.064, "cells": 128, "mean_from_the_stack_with_no_layer": 0.095}, "r2SCAN": {"vacuum_step_hafnia_less_silica_eV": -2.179, "slab_gap_eV": 3.393, "highest_filled_state_shares": {"Si": 0.07, "O": 0.93, "Hf": 0.0, "In": 0.0, "Dy": 0.0}, "lowest_empty_state_shares": {"Si": 0.04, "O": 0.56, "Hf": 0.05, "In": 0.35, "Dy": 0.01}, "threshold_shift_V": 0.354, "largest_force_left_eV_per_angstrom": 0.154, "dopants": {"Dy": {"effective_coordination_number": 4.67, "oxygen_bond_angstrom": 2.219, "share_of_its_oxygens_on_Si": 0.56, "share_of_its_oxygens_on_Hf": 0.56}, "In": {"effective_coordination_number": 3.9, "oxygen_bond_angstrom": 2.058, "share_of_its_oxygens_on_Si": 0.57, "share_of_its_oxygens_on_Hf": 0.43}}, "Si_O_Si_bridges": 41, "oxygens_on_one_Si": 13, "O_O_bonds": 0}, "structure_from_the_learned_potentials": {"cell_angstrom": [10.5, 10.5, 28.0], "elements": "Si O Si O O O O O O Si O O Si O O O Si O O O Si O O O Si O O O O O Si O Si Si Si Si Si Si O O O O O Si Si O O O Si O O Si O Si Si O O Si O Si O O O O Si O O O O O Si O O Hf O O O O O O O O Hf Hf O Hf O O Hf O O O O O O O O O Hf Hf Hf Hf Hf Hf Hf O Hf O O O O O Hf Hf Hf Hf O O O Hf O O O Hf O O O Hf O O O O O Hf Hf O O O O Hf O Hf O O In Dy O O O O O Dy In O", "tags": "0010100110000100011111110000010100001110001101101101011001100100011011102112212211121121212121122212121112211112112122112222112222121221121212211111111111", "positions_angstrom": [[4.132, 8.754, 5.991], [2.688, 8.373, 5.289], [0.328, 0.238, 11.604], [7.721, 10.191, 6.352], [5.576, 7.63, 13.251], [3.812, 10.216, 6.598], [1.936, 1.716, 6.109], [5.456, 4.04, 10.774], [3.48, 5.329, 11.8], [5.612, 3.394, 6.702], [0.353, 2.418, 8.199], [10.269, 0.332, 6.705], [8.254, 7.881, 8.526], [9.627, 1.284, 11.991], [8.756, 3.938, 7.961], [3.432, 5.638, 8.409], [9.342, 2.672, 8.792], [0.8, 10.34, 13.155], [6.67, 5.886, 9.044], [7.0, 1.328, 11.077], [2.711, 6.674, 11.351], [8.968, 2.996, 10.307], [9.989, 7.206, 12.325], [4.184, 3.075, 12.899], [0.407, 1.832, 6.66], [3.043, 1.366, 8.378], [9.001, 9.326, 8.509], [4.945, 4.82, 6.279], [0.233, 7.231, 5.61], [10.134, 9.417, 11.006], [9.237, 6.753, 6.049], [1.54, 6.288, 10.221], [8.638, 3.799, 6.334], [2.546, 6.866, 9.034], [3.883, 5.871, 6.854], [1.753, 7.31, 6.136], [4.007, 3.815, 11.517], [8.31, 2.175, 11.552], [4.334, 0.83, 10.663], [9.83, 2.774, 5.833], [2.514, 5.866, 5.959], [5.71, 3.415, 8.307], [4.697, 1.131, 15.533], [4.021, 10.194, 15.775], [7.04, 8.724, 6.133], [9.662, 2.94, 14.67], [2.484, 7.397, 12.774], [8.46, 1.379, 8.314], [5.997, 4.576, 9.381], [7.922, 8.733, 12.467], [4.424, 7.41, 6.879], [6.284, 8.81, 12.444], [5.634, 8.903, 5.328], [8.104, 3.229, 14.34], [9.075, 8.192, 11.436], [9.16, 6.843, 7.672], [8.917, 5.226, 5.621], [2.968, 1.467, 10.025], [8.404, 7.555, 10.118], [3.354, 1.25, 6.81], [6.888, 8.104, 7.654], [7.935, 3.224, 12.706], [7.098, 3.296, 6.037], [4.581, 2.198, 6.298], [8.854, 0.055, 7.464], [1.582, 0.782, 10.687], [5.99, 9.254, 10.846], [1.863, 7.658, 7.756], [7.247, 1.934, 14.851], [3.472, 7.606, 10.189], [5.723, 0.311, 11.326], [8.114, 7.74, 5.386], [9.244, 1.514, 22.657], [6.588, 1.539, 16.631], [5.474, 8.437, 18.921], [6.435, 1.511, 22.707], [9.244, 5.016, 22.655], [8.107, 8.548, 19.024], [1.505, 3.263, 20.895], [4.0, 8.512, 22.658], [10.493, 0.414, 16.672], [3.06, 6.947, 17.005], [1.575, 8.355, 17.252], [0.039, 10.261, 22.284], [8.148, 6.868, 17.042], [4.471, 3.263, 18.567], [3.995, 1.519, 22.653], [5.648, 6.743, 16.767], [7.872, 1.513, 21.184], [5.374, 1.417, 18.41], [4.036, 6.762, 20.698], [0.045, 8.738, 18.497], [9.25, 8.514, 22.658], [7.911, 3.083, 17.221], [2.967, 5.085, 18.938], [3.992, 5.016, 22.659], [6.434, 5.012, 22.708], [4.029, 3.27, 20.698], [6.988, 4.971, 16.952], [5.289, 6.763, 22.284], [6.806, 8.423, 17.4], [2.623, 5.014, 21.182], [9.335, 3.099, 18.616], [9.418, 6.915, 18.588], [4.379, 6.705, 18.563], [6.755, 3.263, 20.894], [0.042, 6.763, 22.279], [0.6, 6.415, 17.652], [0.902, 8.206, 15.477], [8.118, 1.464, 19.112], [2.815, 10.272, 17.004], [9.281, 3.262, 20.7], [1.979, 5.024, 17.071], [1.545, 1.687, 17.433], [7.872, 5.013, 21.184], [4.196, 10.195, 18.668], [9.284, 10.261, 20.7], [1.185, 5.014, 22.705], [8.474, 5.033, 18.898], [9.332, 10.418, 18.428], [1.184, 1.512, 22.711], [6.441, 8.514, 22.709], [6.758, 10.262, 20.892], [5.284, 3.263, 22.282], [5.489, 3.466, 16.65], [7.738, 10.268, 17.031], [6.76, 6.764, 20.897], [5.292, 10.261, 22.282], [1.508, 10.263, 20.896], [4.034, 10.26, 20.701], [0.494, 3.577, 17.483], [9.284, 6.764, 20.698], [5.757, 10.344, 12.921], [2.627, 8.514, 21.184], [2.621, 1.514, 21.185], [2.888, 1.4, 19.057], [3.011, 3.201, 17.22], [1.511, 6.765, 20.89], [3.0, 3.028, 10.489], [0.035, 3.262, 22.284], [0.125, 1.468, 18.907], [7.876, 8.513, 21.185], [1.191, 8.512, 22.707], [2.882, 8.545, 19.038], [0.125, 1.181, 14.66], [3.742, 3.05, 14.958], [5.206, 9.623, 16.779], [7.536, 4.594, 15.056], [1.921, 1.855, 15.376], [2.833, 5.082, 15.256], [5.587, 4.999, 18.702], [3.968, 7.04, 14.551], [0.734, 8.222, 13.508], [3.527, 9.125, 14.75]]}, "structure_after_r2SCAN": {"cell_angstrom": [10.5, 10.5, 28.0], "elements": "Si O Si O O O O O O Si O O Si O O O Si O O O Si O O O Si O O O O O Si O Si Si Si Si Si Si O O O O O Si Si O O O Si O O Si O Si Si O O Si O Si O O O O Si O O O O O Si O O Hf O O O O O O O O Hf Hf O Hf O O Hf O O O O O O O O O Hf Hf Hf Hf Hf Hf Hf O Hf O O O O O Hf Hf Hf Hf O O O Hf O O O Hf O O O Hf O O O O O Hf Hf O O O O Hf O Hf O O In Dy O O O O O Dy In O", "tags": "0010100110000100011111110000010100001110001101101101011001100100011011102112212211121121212121122212121112211112112122112222112222121221121212211111111111", "positions_angstrom": [[4.132, 8.754, 5.991], [2.688, 8.373, 5.289], [0.431, 0.164, 11.571], [7.721, 10.191, 6.352], [5.673, 7.485, 12.764], [3.812, 10.216, 6.598], [1.936, 1.716, 6.109], [5.483, 4.193, 10.73], [3.488, 5.321, 11.885], [5.612, 3.394, 6.702], [0.353, 2.418, 8.199], [10.269, 0.332, 6.705], [8.254, 7.881, 8.526], [9.656, 1.127, 11.839], [8.756, 3.938, 7.961], [3.432, 5.638, 8.409], [9.342, 2.672, 8.792], [0.928, 10.31, 13.131], [6.731, 5.907, 8.932], [7.029, 1.423, 11.054], [2.74, 6.655, 11.322], [9.046, 3.019, 10.31], [10.018, 7.179, 12.44], [4.418, 3.023, 12.799], [0.407, 1.832, 6.66], [3.043, 1.366, 8.378], [9.001, 9.326, 8.509], [4.945, 4.82, 6.279], [0.233, 7.231, 5.61], [10.35, 9.274, 10.998], [9.237, 6.753, 6.049], [1.559, 6.267, 10.227], [8.638, 3.799, 6.334], [2.546, 6.866, 9.034], [3.883, 5.871, 6.854], [1.753, 7.31, 6.136], [4.082, 3.832, 11.489], [8.417, 2.138, 11.514], [4.398, 0.847, 10.591], [9.83, 2.774, 5.833], [2.514, 5.866, 5.959], [5.71, 3.415, 8.307], [5.534, 0.924, 15.459], [4.835, 9.996, 15.723], [7.04, 8.724, 6.133], [10.414, 3.055, 14.239], [2.537, 7.45, 12.703], [8.46, 1.379, 8.314], [6.032, 4.627, 9.314], [8.014, 8.777, 12.367], [4.424, 7.41, 6.879], [6.39, 8.776, 12.163], [5.634, 8.903, 5.328], [8.8, 3.175, 14.235], [9.194, 8.141, 11.426], [9.16, 6.843, 7.672], [8.917, 5.226, 5.621], [3.016, 1.484, 10.008], [8.5, 7.515, 10.114], [3.354, 1.25, 6.81], [6.888, 8.104, 7.654], [8.175, 3.165, 12.725], [7.098, 3.296, 6.037], [4.581, 2.198, 6.298], [8.854, 0.055, 7.464], [1.668, 0.772, 10.682], [6.176, 9.34, 10.595], [1.863, 7.658, 7.756], [8.253, 1.746, 14.849], [3.505, 7.583, 10.169], [5.807, 0.337, 11.188], [8.114, 7.74, 5.386], [10.164, 1.337, 22.588], [7.46, 1.409, 16.597], [6.355, 8.289, 18.91], [7.355, 1.334, 22.638], [10.165, 4.839, 22.586], [9.006, 8.391, 18.966], [2.425, 3.086, 20.827], [4.92, 8.335, 22.589], [11.191, 0.408, 16.587], [3.908, 6.724, 16.899], [2.464, 8.156, 17.111], [0.959, 10.084, 22.215], [9.032, 6.718, 16.978], [5.309, 3.068, 18.49], [4.915, 1.342, 22.584], [6.543, 6.563, 16.87], [8.792, 1.336, 21.115], [6.244, 1.221, 18.346], [4.956, 6.585, 20.63], [0.928, 8.603, 18.325], [10.171, 8.338, 22.589], [8.77, 2.94, 17.179], [3.833, 4.893, 18.872], [4.912, 4.839, 22.59], [7.354, 4.835, 22.64], [4.95, 3.093, 20.629], [7.818, 4.836, 16.965], [6.209, 6.586, 22.215], [7.652, 8.259, 17.376], [3.544, 4.837, 21.113], [10.206, 2.935, 18.551], [10.298, 6.768, 18.508], [5.227, 6.541, 18.49], [7.675, 3.086, 20.826], [0.962, 6.586, 22.211], [1.474, 6.249, 17.602], [1.617, 8.001, 15.392], [8.991, 1.3, 19.039], [3.626, 10.143, 16.957], [10.201, 3.085, 20.632], [2.808, 4.837, 17.008], [2.386, 1.514, 17.368], [8.792, 4.836, 21.115], [5.058, 10.018, 18.599], [10.204, 10.084, 20.631], [2.105, 4.837, 22.636], [9.357, 4.876, 18.845], [10.184, 10.258, 18.343], [2.105, 1.335, 22.642], [7.361, 8.338, 22.641], [7.678, 10.085, 20.823], [6.204, 3.086, 22.213], [6.327, 3.266, 16.608], [8.546, 10.099, 16.984], [7.68, 6.587, 20.828], [6.212, 10.084, 22.213], [2.428, 10.086, 20.827], [4.955, 10.083, 20.632], [1.323, 3.406, 17.398], [10.205, 6.588, 20.629], [5.794, 10.248, 12.736], [3.547, 8.337, 21.115], [3.541, 1.337, 21.116], [3.773, 1.252, 18.996], [3.842, 3.014, 17.13], [2.431, 6.588, 20.821], [3.058, 3.045, 10.487], [0.955, 3.085, 22.215], [1.01, 1.29, 18.861], [8.797, 8.336, 21.116], [2.112, 8.335, 22.638], [3.764, 8.344, 18.942], [0.751, 1.278, 14.651], [4.493, 2.837, 14.879], [5.982, 9.379, 16.734], [8.247, 4.474, 15.051], [2.659, 1.692, 15.297], [3.527, 4.86, 15.158], [6.432, 4.783, 18.676], [4.162, 6.866, 14.144], [0.807, 8.199, 13.572], [4.223, 8.896, 14.799]]}, "notes_on_the_results": {"known_limit": "Where our DFT code holds a lanthanide's 4f shell in the core, it uses pslibrary's PAW files with an added f projector. That projector was set by agreement with VASP, so a repeat in VASP isn't wholly independent. "}, "run_times": ["melt and quench of 2 cells with the learned potential PET-MAD, 64 runs (154 atoms): 1,740 to 5,097 s each on 4 vCPUs (AMD EPYC, Intel Xeon).", "r²SCAN relaxation in our DFT code, 128 runs (154 atoms): 79 to 1,364 s each on 16 vCPUs (AMD EPYC, Intel Xeon).", "HSE06 single point in our DFT code, 4 runs (154 atoms): 399 to 471 s each on 16 vCPUs (AMD EPYC)."]}